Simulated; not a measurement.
{"formula": "Mg3AuIn", "space_group": "Pm-3m", "property": "optical response and colour of a metal", "method": {"name": "r²SCAN", "program": "dft", "known_error": "In our tests on 21 metals, its reflectance near 633 nm missed the measured one by 4 percentage points in the median, but by 19 to 28 in copper, TiN and AuAl₂, and in an earlier test by 38 in VN."}, "notes": ["The spectrum is that of independent particles, without local fields or spin–orbit coupling. The free electrons' damping isn't calculated, but taken as 0.1 eV. The transitions between bands are smeared by 0.1 eV, and their lifetimes, which would smooth peaks and dips, are left out.", "A reflectance is a flat surface's at normal incidence, and the colour is that of its mirror reflection in daylight. They and ε are means over polarisations. The film is free-standing and has that mean ε, and the sunlight is AM1.5G. The sphere is far smaller than the wavelength, and a value for a range is a mean over photon energy. The dip is the lowest clear local minimum from 390 to 750 nm, and its place is only rough.", "r²SCAN puts the filled d bands of Au too high, so any transitions from them begin too low, in a true metal by some tenths of an eV.", "The lowest plasmon is taken as the first energy at which ε₁ rises through zero with an ε₂ under 2, or under 5 if that zero is sharp. The strongest peak of energy loss can lie far higher. Over 8 eV ε₁ often grazes zero, so the plasmon can be many eV wide, and another zero could have counted. Its energy hasn't been tested against measurement."], "structure": {"cell": {"a": 6.751}, "sites": [["Mg", "1a", 0, 0, 0], ["Mg", "8g", 0.2718, 0.2718, 0.2718], ["Au", "3c", 0, 0.5, 0.5], ["In", "3d", 0.5, 0, 0]], "relaxed_in": "r²SCAN", "starting_structure": "a calculated one from the Alexandria database"}, "values": {"unscreened_plasma_energy_of_free_electrons_eV": 6.29, "lowest_plasmon_eV": 11.46, "interband_onset_eV": null, "reflectance_percent": {"450 nm": 72, "550 nm": 75, "633 nm": 81, "650 nm": 82}, "permittivity_at_633_nm": {"ε1": -22, "ε2": 14}, "dip_in_reflectance": {"wavelength_nm": 470, "reflectance_percent": 71}, "interband_ε2": {"0.5 eV": 117, "0.75 eV": 94, "1 eV": 70, "1.25 eV": 34, "1.5 eV": 22, "2 eV": 13, "3 eV": 9.4, "5 eV": 2.1}, "plasmonic_quality_−ε1/ε2_at_633_nm": 1.6, "colour_CIELAB": {"L*": 90, "a*": 3, "b*": 3, "C*": 4}, "sunlight_absorbed_by_an_opaque_piece_percent": 19, "daylight_through_a_10_nm_film_percent": 25, "absorption_of_a_small_sphere_in_water_um2_per_um3": {"400 to 700 nm": 12, "700 to 1350 nm": 1.7}, "mean_interband_ε2_from_800_to_2500_nm": 65}, "ground_state": {"method": "r²SCAN", "program": "dft", "energy_above_hull_meV_per_atom": 39, "magnetic_order": "none"}, "notes_on_the_results": {"notes": ["With the transitions between bands, the lowest plasmon lies at 11.46 eV, where the mean ε₁ rises through zero and ε₂, with the free electrons' part, is 0.69.", "The mean ε₂ of the transitions between bands is already over 1 at 0.3 eV, the lowest energy that is looked at, so no onset is given. A clear window, in which it stays under 1 just above the plasmon, is looked for only where the plasmon lies under 5 eV.", "The absorption of a small sphere of it in water has no strong, clear peak between 0.5 and 5 eV, but rises to 250 μm² per μm³ by 5 eV. The sphere's plasmon needs ε₁ near −3.5 and a small ε₂."]}, "run_times": {"this_property": ["r²SCAN single point with independent-particle optics (15 atoms, 256 k-points, 183 bands, k·p interpolation between the k-points): 2.2 min on 4 vCPUs (Intel Xeon)."]}}